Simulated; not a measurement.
{"formula": "SrInSe2", "space_group": "P1", "property": "spin–orbit splittings at the band edges", "method": {"name": "r²SCAN with spin–orbit coupling", "program": "dft", "known_error": "In our tests on 11 semiconductors with no atom heavier than tellurium, r²SCAN's split-off energies were typically 5% under the measured ones (in Carrier and Wei, arXiv:cond-mat/0403409), while its gaps are usually too narrow, and its spin splittings have had only one test against measurement (Sakano et al., arXiv:1205.3005)."}, "notes": ["The bands, and so the gap, were made self-consistent with spin–orbit coupling, with no atom moved.", "Coordinates of k are in the reciprocal axes of the conventional cell.", "The remaining notes are on the crystal's structure and ground state.", "The gap in r²SCAN+rVV10 is typically 20 to 30% too narrow, by our tests."], "structure": {"cell": {"a": 4.191, "b": 7.763, "c": 8.755, "alpha": 115.24, "beta": 92.8, "gamma": 99.74}, "sites": [["Sr", "1a", 0, 0, 0], ["Sr", "1a", 0.2256, 0.6033, 0.3638], ["In", "1a", 0.7335, 0.1762, 0.5769], ["In", "1a", 0.7676, 0.467, 0.9042], ["Se", "1a", 0.213, 0.2041, 0.4059], ["Se", "1a", 0.3752, 0.718, 0.0461], ["Se", "1a", 0.6295, 0.3206, 0.1181], ["Se", "1a", 0.8048, 0.8657, 0.617]], "relaxed_in": "r²SCAN+rVV10", "starting_structure": "a calculated one from the Alexandria database"}, "values": {"r²SCAN_gap_without_the_coupling_eV": 1.43, "r²SCAN_gap_with_the_coupling_eV": 1.41, "valence_top_at": "near k = (0, 0.06, 0.46)", "conduction_bottom_at": "zone-boundary point k = (0, 0, 0.5)", "valence_spin_splitting_meV": 10, "valence_spin_splitting_coefficient_α_eV_Å": 0.15, "conduction_spin_splitting_meV": 0, "conduction_spin_splitting_coefficient_α_eV_Å": 0.15}, "ground_state": {"method": "r²SCAN+rVV10", "program": "dft", "energy_above_hull_meV_per_atom": 113, "magnetic_order": "none"}, "notes_on_the_results": {"notes": ["Without the coupling, neither edge is a threefold level that lies clear of the other bands, so no split-off energy is given.", "Spins at the valence edge: the band's two branches lie 10 meV apart. The edge lies 0.052 Å⁻¹ from the zone-boundary point k = (0, 0, 0.5), where time reversal makes them meet, and 3.2 meV higher than the band there. Near that point they part by 2αk, with a linear coefficient α of 0.15 eV Å roughly along [2 0 −1], 0.11 roughly along [3 −1 1], and next to nothing at right angles to both. The spins mix Rashba's pattern with Dresselhaus's. Their component along any one axis makes up at most 64% of their squared length, with each direction of k weighted by its splitting squared. Rashba's pattern makes up 25% of the spins' squared length, with the same weights.", "Spins at the conduction edge: the band's two branches lie within 1 meV of each other. Near the zone-boundary point k = (0, 0, 0.5) they part by 2αk, with a linear coefficient α of 0.15 eV Å roughly along [3 1 0], 0.08 roughly along [3 −2 1], and next to nothing at right angles to both. The spins mix Rashba's pattern with a radial one. Their component along any one axis makes up at most 74% of their squared length, with each direction of k weighted by its splitting squared. Rashba's pattern makes up 63% of the spins' squared length, with the same weights."]}, "run_times": {"this_property": ["r²SCAN single point (8 atoms, 48 k-points): 17 s on 4 vCPUs (Intel Xeon).", "r²SCAN single point (8 atoms, 180 k-points): 23 s on 16 vCPUs (Intel Xeon).", "r²SCAN single point with band energies (8 atoms, 48 k-points, bands at 169 k-points): 32 s on 16 vCPUs (Intel Xeon).", "r²SCAN single point with band energies (8 atoms, 48 k-points, bands at 24 k-points): 23 s on 4 vCPUs (Intel Xeon).", "r²SCAN+SOC single point with band energies (8 atoms, 48 k-points, with a search for the band edges over many further k-points): 63 s on 16 vCPUs (Intel Xeon).", "Together these used 34 vCPU-minutes."]}}